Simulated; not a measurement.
{"formula": "Sr3Ir4Zn2", "space_group": "C2/m", "property": "Mössbauer parameters", "of": {"nucleus": "193Ir"}, "method": {"name": "r²SCAN", "program": "dft", "known_error": "These runs use's own PAW data, which differ from the ground state's."}, "notes": ["Spin–orbit coupling is left out, which can move the gradients at and beside Ir. In our tests it moved some heavy elements' by next to nothing, and Bi's in Bi₂Se₃ by over half."], "caution": "The crystal's structure or ground state is in some doubt; see the notes after the results.", "structure": {"cell": {"a": 11.182, "b": 4.287, "c": 9.972, "beta": 121.2}, "sites": [["Sr", "2a", 0, 0, 0], ["Sr", "4i", 0.1008, 0, 0.3899], ["Ir", "4i", 0.2985, 0, 0.079], ["Ir", "4i", 0.3909, 0, 0.3724], ["Zn", "4i", 0.2284, 0, 0.7808]], "relaxed_in": "r²SCAN", "starting_structure": "a calculated one from the Alexandria database"}, "values": {"sites": {"Ir1": {"isomer_shift_mm_per_s": 1.11, "quadrupole_splitting_mm_per_s": 1.57, "Vzz_1e21_V_per_m2": 10.2, "asymmetry": 0.07, "Vzz_axis": "at 63° to its shortest bond (to Ir)"}, "Ir2": {"isomer_shift_mm_per_s": 1.88, "quadrupole_splitting_mm_per_s": -1.5, "Vzz_1e21_V_per_m2": -8.92, "asymmetry": 0.75, "Vzz_axis": "towards a neighbouring Ir"}}, "mean_isomer_shift_mm_per_s": 1.5}, "ground_state": {"method": "r²SCAN", "program": "dft", "energy_above_hull_meV_per_atom": 58, "magnetic_order": "none"}, "notes_on_the_results": {"notes": ["The parameters are for atoms at rest. Velocities are for the γ ray of 73 keV. The splitting has the sign of eQVzz, for the ground level's tabulated quadrupole moment Q of +751 mb (Stone, IAEA, INDC(NDS)-0833, 2021). A site's number counts its element's sites in the structure's order.", "By Löwdin's projections in the DFT code, Ir1's d orbitals hold 8.09 electrons, and dxy + dx²−y² − (dxz + dyz)/2 − dz² is −0.12, with z along the axis of Vzz; Ir2's d orbitals hold 8.13 electrons, and dxy + dx²−y² − (dxz + dyz)/2 − dz² is +0.27, with z along the axis of Vzz. These counts move charge from anions to cations, so they compare only between sites with like neighbours, and to about 0.03 electron. A positive imbalance makes Vzz more positive, but uneven p orbitals, which aren't counted, often outweigh it.", "The isomer shift is against Ir metal, from the density at the nucleus by a straight line that is fitted to the measured shifts of 7 sites. So few sites make the known error itself unsure, and five of them are complex ions, which we calculated in salts of our own choice.", "The remaining notes are on the crystal's structure and ground state.", "Another structure of this formula, one from OQMD in space group C2/m too but with its atoms arranged differently, lies 58 meV per atom below the crystal."]}, "run_times": {"this_property": ["r²SCAN single point with electric field gradients (9 atoms, 2,100 k-points): 71 s on 16 vCPUs (Intel Xeon).", "r²SCAN single point with electric field gradients on a coarser k-mesh as a check (9 atoms, 1,080 k-points): 4.4 min on 4 vCPUs (Intel Xeon).", "r²SCAN single point (9 atoms, 480 k-points): 24 s on 16 vCPUs (Intel Xeon).", "Together these used 43 vCPU-minutes."]}}